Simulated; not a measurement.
{"formula": "BaPdPtO6", "space_group": "P312", "property": "band gap", "method": {"name": "HSE06, without phonons or spin–orbit coupling", "program": "dft", "known_error": "In our one test on a magnet of a 4d or 5d metal HSE06's gap was about 2 eV wider than the measured one, and in 44 magnetic insulators of 3d metals it missed by 0.7 eV on average."}, "notes": ["Whether the gap is direct is judged in the zone of the magnetic cell, which is twice as large as the crystal's primitive cell and folds its bands.", "HSE06 with spin–orbit coupling isn't set up here for magnets.", "Spin–orbit coupling, which is left out, may change this gap.", "The remaining notes are on the crystal's structure and ground state.", "The magnetic orders were compared without spin–orbit coupling, which is strong on Pt, and can change which is lowest.", "r²SCAN can choose the wrong magnetic order, or give one to a crystal that really has none."], "caution": "Some of these results are doubtful; see the notes after them.", "structure": {"cell": {"a": 5.233, "c": 5.756}, "sites": [["Ba", "1a", 0, 0, 0], ["Pd", "1d", "1/3", "2/3", 0.5], ["Pt", "1f", "2/3", "1/3", 0.5], ["O", "6l", 0.3798, 0.0034, 0.6896]], "relaxed_in": "r²SCAN", "starting_structure": "a calculated one from the Alexandria database"}, "values": {"band_gap_eV": 0.96, "gap_type": "indirect", "least_direct_gap_eV": 1.21, "band_gap_with_spin_orbit_eV": null, "sizes_of_the_largest_moments_within_atomic_spheres_μB": {"Pt": 0.52, "O": 0.19}}, "ground_state": {"method": "r²SCAN", "program": "dft", "energy_above_hull_meV_per_atom": 85, "band_gap_eV": 0.26, "band_gap_with_spin_orbit_eV": 0.0, "magnetic_order": "antiferromagnetic"}, "notes_on_the_results": {"notes": ["HSE06 can hold up moments and open a false gap in a compound of a 4d or 5d metal that is really a metal, as many ruthenates and molybdates are."]}, "run_times": {"this_property": ["HSE06 single point with band energies, 4 runs (18 atoms, 32 k-points, spin-polarised): from 46 s (bands at 1 k-point) to 1.8 min (bands at 12 k-points) on 16 vCPUs (AMD EPYC), summing to 5.0 min.", "PBEsol+U single point, 6 runs (18 atoms, 12 k-points, spin-polarised): 8 to 12 s each on 4 vCPUs (AMD EPYC), summing to 65 s.", "PBEsol+U search for the lowest filling of the orbitals (18 atoms, 12 k-points, spin-polarised, light settings): 6 s on 4 vCPUs (AMD EPYC).", "Together these used 85 vCPU-minutes."]}}